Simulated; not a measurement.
{"formula": "Ta2O5", "space_group": "C2/c", "property": "a dopant's or impurity's charge states, levels and formation energy", "of": {"defect": "interstitial Cl"}, "series": ["Guests between the atoms in Ta2O5 (C2/c)", "Cl between the atoms in different crystals"], "results": {"r²SCAN": {"method": {"name": "r²SCAN supercell at one k-point, searched from several starting structures in PBEsol, corrected for its size, and set against HSE06's band edges, with the energies of the states that are stable or nearly so from a larger supercell of 168 atoms", "program": "VASP 6.6.1 for the supercells and the alignment of the band edges, and our DFT code for the host's permittivities, gap in HSE06 and competing phases, with our own scripts for the search, the relaxations and the size correction", "known_error": "As it's run here, against 10 measured levels of interstitials (all in Si or Ge), this method was 0.08 eV off on average, or 7% of the gap (18% at worst), where guessing mid-gap is 27% off. Any that it didn't find in the gap (2) count as at its edge. That passed our mark. The tests of the method as it's run here weren't blind: the calculation, and our rules for which values count, were refined after results on those cases had been seen, though nothing was fitted to them. Formation energies were checked only for 8 interstitial 3d metals in Si, and were 0.43 eV (16%) from measured ones on average, and mostly too low.", "formation_energies": "They are VASP's, all lowered by 0.04 eV, which is our DFT code's difference from it on single points at a charge of +1, each with its own elements. That is because VASP's PAW files here are lighter. At a charge of +5 the shifted energy still lies about 0.14 eV above our DFT code's."}, "values": {"host_band_gap_in_HSE06_eV": 4.74, "stable_charges": [1, -1], "further_charges_may_be_stable": true, "transition_levels": [{"charges": "+1/-1", "above_valence_band_eV": 2.72, "below_conduction_band_eV": 2.02}], "formation_energy_with_fermi_level_at_valence_band_top_eV": {"+1": 2.11, "0": 5.38, "-1": 7.55}, "formation_energy_with_fermi_level_in_mid_gap_eV": 4.48, "growth_for_these_energies": {"favours_the_defect": "most", "chemical_potentials_from_elements_at_0_K_eV": {"Cl": -1.2}, "in_equilibrium_with": ["Cl₂ gas at 1000 K and 1 bar"]}}, "bader_charges": {"method": "Bader's partition of r²SCAN's density in our DFT code, on VASP's structures and spins, in units of e. They are usually much smaller than formal charges.", "by_the_cell's_charge": {"+5": {"guest": 1.87, "nearest_neighbours": [{"element": "O", "count": 3, "mean_charge": -0.9, "in_the_perfect_crystal": -1.16}]}, "+3": {"guest": 1.01, "nearest_neighbours": [{"element": "O", "count": 2, "mean_charge": -0.91, "in_the_perfect_crystal": -1.17}]}, "+1": {"guest": 0.21, "nearest_neighbours": [{"element": "O", "count": 2, "mean_charge": -1.03, "in_the_perfect_crystal": -1.17}]}, "−1": {"guest": -0.59, "nearest_neighbours": [{"element": "Ta", "count": 3, "mean_charge": 3.01, "in_the_perfect_crystal": 3.05}, {"element": "O", "count": 9, "mean_charge": -1.2, "in_the_perfect_crystal": -1.2}]}}}, "second_code": {"method": "Our DFT code repeated the stable states in r²SCAN as single points on VASP's structures and spins, with its own PAW files and its own energies of the elements. It then searched each for a lower electronic state, with the spin free and the atoms held. The structures, the band edges, any change in a larger supercell and any hydrogen-like estimate are taken from the first calculation, so those aren't checked.", "levels_above_valence_band": {"(+1/−1)": {"VASP_eV": 2.72, "dft_eV": 2.71, "difference_as_percent_of_the_gap": -0.3}}, "formation_energy_from_the_elements_in_mid_gap": {"VASP_eV": 3.32, "dft_eV": 3.28, "difference_as_percent": -1.4}, "search_by_charge": {"+5": "It found no state more than 0.05 eV lower.", "+3": "It found no state more than 0.05 eV lower.", "+1": "It found no state more than 0.05 eV lower.", "−1": "It found no state more than 0.05 eV lower."}}}, "HSE06": {"method": {"name": "HSE06 supercell at one k-point, with the atoms relaxed from where r²SCAN left them after a search in PBEsol, and corrected for its size, with r²SCAN's changes of energy in a larger supercell of 168 atoms", "program": "Our DFT code, after the semilocal runs in VASP 6.6.1, with our own scripts for the search, the relaxations and the size correction", "known_error": "As it's run here, against 9 measured levels of interstitials (all in Si or Ge), this method was 0.13 eV off on average, or 12% of the gap (28% at worst), where guessing mid-gap is 26% off. Any that it didn't find in the gap (2) count as at its edge. That missed our pass mark, since it lacked over a fifth of the levels. It gave no value for 1 more. The tests of the method as it's run here weren't blind: the calculation, and our rules for which values count, were refined after results on those cases had been seen, though nothing was fitted to them."}, "values": {"host_band_gap_eV": 4.75, "stable_charges": null, "transition_levels": [{"charges": "+5/+3", "above_valence_band_eV": null, "below_conduction_band_eV": null}, {"charges": "+3/+1", "above_valence_band_eV": null, "below_conduction_band_eV": null}, {"charges": "+1/-1", "above_valence_band_eV": 2.75, "below_conduction_band_eV": 2.0}]}}, "DD-RSH-CAM": {"method": {"name": "DD-RSH-CAM supercell at one k-point, with the atoms relaxed from where r²SCAN left them after a search in PBEsol, and corrected for its size, with r²SCAN's changes of energy in a larger supercell of 168 atoms", "program": "Our DFT code, after the semilocal runs in VASP 6.6.1, with our own scripts for the search, the relaxations and the size correction", "known_error": "As it's run here, against 9 measured levels of interstitials (all in Si or Ge), this method was 0.23 eV off on average, or 20% of the gap (54% at worst), and mostly too high, where guessing mid-gap is 26% off. Any that it didn't find in the gap (2) count as at its edge. That missed our pass mark, since it lacked over a fifth of the levels. It gave no value for 1 more. The tests of the method as it's run here weren't blind: the calculation, and our rules for which values count, were refined after results on those cases had been seen, though nothing was fitted to them."}, "values": {"host_band_gap_eV": 5.64, "stable_charges": null, "transition_levels": [{"charges": "+5/+3", "above_valence_band_eV": null, "below_conduction_band_eV": null}, {"charges": "+3/+1", "above_valence_band_eV": null, "below_conduction_band_eV": null}, {"charges": "+1/-1", "above_valence_band_eV": 3.38, "below_conduction_band_eV": 2.27}]}}}, "formation_energy_from_the_elements_in_mid_gap": {"about": "The guest comes from its element at 0 K, and any atom that it replaces returns to its own, so no compound limits their chemical potentials. The Fermi level is in the middle of HSE06's gap, and each method has its own lowest charge there. The elements have r²SCAN's structures and magnetic orders in each method, but for weak moments and moves worth under 0.05 eV, and any change that r²SCAN found in a larger supercell is added in each. Unless it's noted otherwise, the r²SCAN and rev-vdW-DF2 values are VASP's, shifted by our DFT code's difference from it on single points in r²SCAN. The HSE06 value comes from the same code and supercells as its levels, with no dispersion forces. The rev-vdW-DF2 value comes from single points in VASP on r²SCAN's structures and spins, at each charge within 0.5 eV of the lowest in r²SCAN. HSE06's and rev-vdW-DF2's formation energies haven't been checked against measurements.", "r²SCAN": {"program": "VASP, shifted towards our DFT code", "charge": 1, "energy_eV": 3.28}, "HSE06": {"no_value": "It isn't settled in this method."}, "rev-vdW-DF2": {"program": "VASP, shifted towards our DFT code", "charge": 1, "energy_eV": 2.9}, "agreement": {"on_the_sign": "they agree", "spread_eV": 0.38, "spread_as_percent_of_the_mean_size": 12}}, "explaining_quantities": {"about": "These are for the first supercell, and the charges that came out stable, except those whose energy is only an estimate. Each functional relaxes from the last one's structure, and stops once it's predicted to gain under 8 meV more (16 in r²SCAN, after its first step), so distances may be a few hundredths of an Å off its own minimum, or still the last one's. One k-point can split bonds that should be equal, by as much as 6% for a soft centre in a narrow gap, and so a splitting of that size doesn't show a real distortion. A guest's move off its site may be false too. Orbitals are Kohn–Sham ones at the supercell's one k-point, which misses the band edges, and count from that functional's own valence-band top with no correction for the cell's charge, so they aren't transition levels. The nearest atoms needn't all be bonded.", "host_band_edges_on_r²SCAN's_structure_with_the_mean_potentials_aligned": {"r²SCAN": {"valence_band_top_eV": 0.0, "conduction_band_bottom_eV": 3.63}, "HSE06": {"valence_band_top_eV": -0.72, "conduction_band_bottom_eV": 4.02}}, "host_static_permittivity_in_r²SCAN_principal_values": [20.1, 29.1, 47.3], "r²SCAN": {"moments_and_shares": "within VASP's atomic spheres", "by_charge": {"+5": {"is_settled": false, "nearest_atoms_Å": {"O": [1.54, 1.58, 2.33]}, "largest_move_of_a_host_atom_Å": 0.47, "the_cell's_moment_μB": 0, "highest_filled_orbital": {"eV": -0.14, "percent_on_the_guest": 0}, "lowest_empty_orbital": {"eV": 3.67, "percent_on_the_guest": 6}}, "+3": {"is_settled": false, "nearest_atoms_Å": {"O": [1.62, 1.66, 2.24, 2.76]}, "largest_move_of_a_host_atom_Å": 0.35, "the_cell's_moment_μB": 0, "highest_filled_orbital": {"eV": 0.07, "percent_on_the_guest": 22}, "lowest_empty_orbital": {"eV": 2.94, "percent_on_the_guest": 34}}, "+1": {"nearest_atoms_Å": {"O": [1.8, 1.91, 2.64], "Ta": [2.59]}, "largest_move_of_a_host_atom_Å": 0.39, "the_cell's_moment_μB": 0, "highest_filled_orbital": {"eV": 0.08, "percent_on_the_guest": 20}, "lowest_empty_orbital": {"eV": 3.73, "percent_on_the_guest": 1}}, "-1": {"nearest_atoms_Å": {"O": [2.46, 2.5, 2.6, 2.75, 2.77, 2.82, 2.88, 2.89, 2.98], "Ta": [2.48, 2.61, 2.89]}, "largest_move_of_a_host_atom_Å": 1.27, "the_cell's_moment_μB": 0, "highest_filled_orbital": {"eV": 0.51, "percent_on_the_guest": 19}, "lowest_empty_orbital": {"eV": 3.63, "percent_on_the_guest": 0}}}}, "HSE06": {"moments_and_shares": "Hirshfeld's and Voronoi's, in our DFT code", "by_charge": {"+5": {"is_settled": false, "nearest_atoms_Å": {"O": [1.51, 1.54, 2.37]}, "largest_move_of_a_host_atom_Å": 0.49, "the_cell's_moment_μB": 0, "highest_filled_orbital": {"eV": -0.14, "percent_on_the_guest": 0}, "lowest_empty_orbital": {"eV": 4.84, "percent_on_the_guest": 1}}, "+3": {"is_settled": false, "nearest_atoms_Å": {"O": [1.57, 1.6, 2.28, 2.77]}, "largest_move_of_a_host_atom_Å": 0.35, "the_cell's_moment_μB": 0, "highest_filled_orbital": {"eV": 0.17, "percent_on_the_guest": 28}, "lowest_empty_orbital": {"eV": 4.66, "percent_on_the_guest": 17}}, "+1": {"is_settled": false, "nearest_atoms_Å": {"O": [1.77, 1.91], "Ta": [2.57, 2.66]}, "largest_move_of_a_host_atom_Å": 0.33, "the_cell's_moment_μB": 0, "highest_filled_orbital": {"eV": 0.14, "percent_on_the_guest": 23}, "lowest_empty_orbital": {"eV": 4.87, "percent_on_the_guest": 0}}, "-1": {"is_settled": false, "nearest_atoms_Å": {"O": [2.44, 2.51, 2.63, 2.74, 2.77, 2.82, 2.87, 2.89, 2.95], "Ta": [2.47, 2.59, 2.9]}, "largest_move_of_a_host_atom_Å": 1.24, "the_cell's_moment_μB": 0, "highest_filled_orbital": {"eV": 0.55, "percent_on_the_guest": 25}, "lowest_empty_orbital": {"eV": 4.75, "percent_on_the_guest": 0}}}}, "DD-RSH-CAM": {"moments_and_shares": "Hirshfeld's and Voronoi's, in our DFT code", "by_charge": {"+5": {"is_settled": false, "nearest_atoms_Å": {"O": [1.49, 1.51, 2.37]}, "largest_move_of_a_host_atom_Å": 0.52, "the_cell's_moment_μB": 0, "highest_filled_orbital": {"eV": -0.13, "percent_on_the_guest": 0}, "lowest_empty_orbital": {"eV": 5.75, "percent_on_the_guest": 0}}, "+3": {"is_settled": false, "nearest_atoms_Å": {"O": [1.56, 1.59, 2.3, 2.77]}, "largest_move_of_a_host_atom_Å": 0.36, "the_cell's_moment_μB": 0, "highest_filled_orbital": {"eV": 0.23, "percent_on_the_guest": 33}, "lowest_empty_orbital": {"eV": 5.65, "percent_on_the_guest": 10}}, "+1": {"is_settled": false, "nearest_atoms_Å": {"O": [1.68, 2.06, 2.7], "Ta": [2.56]}, "largest_move_of_a_host_atom_Å": 0.32, "the_cell's_moment_μB": 0, "highest_filled_orbital": {"eV": 0.21, "percent_on_the_guest": 29}, "lowest_empty_orbital": {"eV": 5.77, "percent_on_the_guest": 0}}, "-1": {"is_settled": false, "nearest_atoms_Å": {"O": [2.45, 2.51, 2.65, 2.73, 2.76, 2.81, 2.86, 2.9, 2.93], "Ta": [2.48, 2.6, 2.89]}, "largest_move_of_a_host_atom_Å": 1.21, "the_cell's_moment_μB": 0, "highest_filled_orbital": {"eV": 0.61, "percent_on_the_guest": 30}, "lowest_empty_orbital": {"eV": 5.64, "percent_on_the_guest": 0}}}}}, "structure": {"host": {"relaxed_in": "r²SCAN", "relaxed_by": "our DFT code", "cell": {"a": 12.823, "b": 4.867, "c": 5.535, "beta": 103.8}, "sites": [["Ta", "8f", 0.1403, 0.2463, 0.2657], ["O", "4e", 0, 0.1033, 0.25], ["O", "8f", 0.1103, 0.4453, 0.9752], ["O", "8f", 0.2049, 0.0705, 0.6276]], "starting_structure": "a calculated one from the Open Quantum Materials Database"}, "defect_in_r²SCAN": {"supercell_vectors_Å": [[6.411, -7.301, 0.028], [-7.755, -2.434, 5.341], [-5.068, -7.301, -5.397]], "the_16_nearest_atoms_from_the_guest_by_charge_Å": {"+5, not settled": [["O", 0.22, -0.49, 1.43], ["O", -1.42, -0.39, -0.44], ["O", 0.92, -1.04, -0.76], ["O", -0.56, 2.15, 0.68], ["O", 0.08, 1.04, -2.13], ["O", 2.12, 1.25, -0.12], ["Ta", 1.25, -2.47, 0.83], ["O", -0.59, -2.8, 0.55], ["Ta", 1.98, 0.57, -2.14], ["Ta", -1.73, 0.56, -2.6], ["Ta", 1.24, 2.94, 0.72], ["O", 2.84, -1.17, 1.22], ["Ta", -2.44, -2.19, 0.52], ["O", -2.4, -1.11, 2.02], ["O", 1.53, 1.96, 2.56], ["O", -1.21, 1.13, 3.23]], "+3, not settled": [["O", -1.02, -0.7, -1.04], ["O", 0.04, 1.66, -0.03], ["O", 1.37, -0.99, 1.47], ["O", 1.92, -1.49, -1.32], ["O", -1.72, -1.51, 1.57], ["O", 0.75, 0.68, -2.59], ["O", -0.53, 0.7, 2.75], ["O", -2.67, 0.88, 0.75], ["O", 0.07, -3.02, 0.1], ["O", 2.87, 0.87, -0.51], ["Ta", 1.89, -2.45, 0.25], ["Ta", -1.8, -2.58, 0.07], ["Ta", -1.03, 0.16, -2.97], ["Ta", -1.88, 2.54, 0.04], ["O", -2.01, 1.58, -1.98], ["Ta", 1.25, 0.09, 3.02]], "+1": [["O", -0.69, -1.39, -0.91], ["O", 0.47, 1.7, 0.73], ["Ta", -0.7, -0.14, -2.48], ["O", 1.56, -1.25, 1.72], ["Ta", -1.46, 2.18, 0.37], ["O", 1.11, 0.47, -2.45], ["O", -1.77, 1.32, -1.66], ["O", -2.49, 0.64, 1.13], ["O", -1.41, -1.75, 1.87], ["O", 2.15, -1.73, -1.01], ["O", -0.28, 0.43, 3.11], ["Ta", -1.43, -2.84, 0.39], ["O", 3.17, 0.62, -0.2], ["Ta", 2.33, 2.26, 0.56], ["O", 0.39, -3.42, 0.48], ["Ta", 2.17, -2.72, 0.55]], "-1": [["O", -1.28, -1.45, -1.52], ["Ta", -0.65, 0.18, -2.39], ["O", 0.65, 2.34, 0.59], ["O", 1.77, -0.8, 1.73], ["Ta", -1.26, -2.25, 0.36], ["O", 1.18, 0.91, -2.32], ["O", -1.32, -1.37, 2.02], ["O", -2.32, 1.11, 1.15], ["O", 2.37, -1.29, -1.02], ["O", -1.6, 1.78, -1.62], ["Ta", -1.22, 2.6, 0.35], ["O", 0.54, -2.9, 0.43], ["O", -0.11, 0.91, 3.05], ["Ta", 2.37, -2.28, 0.54], ["O", -3.15, -1.37, -0.05], ["O", 3.32, 1.09, -0.21]]}}}, "notes": {"on all the methods": ["Charges from +5 to −1 were calculated, in a supercell of 70 atoms whose images lie 9.7 Å apart. There, at one mean-value k-point, away from Γ, VASP relaxed 127 defect structures with PBEsol, and then, with r²SCAN, the best at each charge that the defect held. A relaxation stops, often at its first step in the second functional, once it is predicted to gain under 4 meV more in the first or 8 meV in the second (16 after its first step), and that gain is counted. One that runs out of steps may have up to 50 meV left. The size correction (after Kumagai and Oba) uses a static permittivity of 20 to 47 by axis. Of the structures in PBEsol, 60 began from random places, at charges of +5, +3, +2, +1 and −1. Where PBEsol left other forms near the best there, the lowest few were relaxed in r²SCAN too. Last, 15 in PBEsol began from the best structure of a nearby charge. That stage found no clearly lower state that is counted. Since the first supercell's size can decide between close structures, two more of them, at charges of +5 and −1, were relaxed in r²SCAN in a larger one too. No clearly lower state came of that.", "Only its likeliest places and some random ones were calculated, so a lower one may have been missed.", "A guest that takes a host atom's site, and leaves that atom between the others, can count as this defect too, but the search often misses such forms. The values aren't compared with those of the two as separate defects, which may cost less.", "Only the nearest neighbours are listed, so longer bonds may be left out.", "Every value leaves out spin–orbit coupling, which in r²SCAN narrows the host's gap by 0.03 eV (1%).", "The host was relaxed with its symmetry kept. On a coarser k-mesh that both codes took, VASP's gap with the supercell's PAW files differs from our DFT code's in HSE06 by −0.093 eV (−2.0%), and in DD-RSH-CAM by −0.162 eV (−2.9%). The conduction-band bottom is set by our DFT code's gap, so depths below it from VASP's cells would change by as much against VASP's own.", "DD-RSH-CAM's share of exact exchange comes from the electronic permittivity in r²SCAN, and wasn't made self-consistent. Fitted to the screening in the random-phase approximation on r²SCAN's bands, its inverse range is 1.43 Å⁻¹.", "The search can still miss a lower structure. In 91 settled defects of a random sample, twelve further random starting structures at each charge that they held lowered the least energy at some Fermi level by over 0.1 eV in 11, in r²SCAN's first supercell. The median of those falls was 0.4 eV (17% of the gap), and the largest 1.9 eV. Counting unstable charges too, 27 of 424 states fell by over 0.1 eV. This record's values include no such further random structures.", "To scale any error here, 0.1 eV is 2.1% of this crystal's gap in HSE06. The tests and other runs of ours that the methods' notes cite mostly used earlier builds of the programs."], "on r²SCAN": ["Aligned by the mean electrostatic potential, HSE06's valence-band top lies 0.72 eV below r²SCAN's, and its conduction-band bottom 0.39 eV above r²SCAN's, whose gap is 3.63 eV with the supercell's settings. Unless it is said below, a deep level stays put while those edges move, so its depth changes by that edge's shift.", "With r²SCAN, VASP also relaxed the states that are stable or nearly so in a larger supercell, of 168 atoms whose images lie 12.8 Å apart, and corrected them likewise. That changed their energies by +0.68 eV at +5, +0.37 eV at +4, +0.10 eV at +3, +0.03 eV at +2, 0.00 eV at +1, −0.02 eV at 0 and +0.14 eV at −1. The results include those changes, while the structures are the first cell's. Any other charge takes the change of the nearest one that was repeated. Counting from the valence-band top, the first cell alone gave (+5/+1) at 1.31 eV; (+1/−1) at 2.65 eV. Not all of that is settled. A still larger cell might move (+5/+3) by up to as much again, either way.", "The level (+1/−1) takes more than one electron at once (negative U), and there the charge 0 lies 0.55 eV higher.", "At a charge of −1, it has 9 O at 2.46 to 2.98 Å and 3 Ta at 2.48 to 2.89 Å, and one O atom has moved 1.3 Å away from it. At a charge of +1, it has 2 O at 1.80 to 1.91 Å. At a charge of +3, it has 2 O at 1.62 to 1.66 Å.", "From its element at 0 K, whatever else that would form, it costs 1.20 eV less.", "At a charge of +5 the correction for the cell's size is 2.3 eV. It takes the charge as a point, and hasn't been tested here at so high a charge, so what rests on that state is less sure than usual. The search stops at a charge of +5, though the defect may have more electrons to lose. So a level may be missing, and the formation energy too high where the Fermi level is low.", "At a charge of +3, but for the move of the valence-band top to HSE06's, holes are bound hardly more deeply than in the perfect crystal, if at all, and may lie on the host. So that charge isn't counted. Whether a charge more positive than +1 is stable isn't known, since that turns on an energy that this method can't give.", "These numbers aren't settled, and are only for information. With the Fermi level at the valence-band top, the formation energy came out at −2.43 eV at a charge of +5, −0.90 eV at +4, −0.40 eV at +3 and 1.15 eV at +2. Counted from the valence-band top, the runs put the level (+5/+3) at 1.02 eV and the level (+3/+1) at 1.25 eV.", "Cl₂ is taken as no richer than at 1000 K and 1 bar, and all else is at 0 K.", "In such a compound of Ta, HSE06's gap may be too wide as well as too narrow, and the levels' depths err with it. The edges' error also passes into the formation energies of charged states, and of those with a shallow or localised carrier.", "The chemical potentials rest on energies at 0 K in r²SCAN, by our DFT code, of the elements, the host and any competing phases, each relaxed within its symmetry and searched for lower magnetic states in small cells. Those phases were picked from lists of known and predicted crystals by earlier calculations and learned potentials' estimates, so one may have been missed. Unmeasured cells that seem to be only the host with a little of the guest weren't counted."], "on HSE06": ["Our DFT code then relaxed the perfect cell and seven of the defect's structures in HSE06, on the same lattice. The perfect cell's atoms moved by up to 0.04 Å, which gained 0.10 eV, and the defect's structures were given the same moves beforehand. The valence-band top and the gap of 4.75 eV are HSE06's by our DFT code for the crystal's own cell, whose atoms were relaxed likewise, but on a k-mesh and with its symmetry kept. That widened the gap by 0.01 eV.", "The study in r²SCAN has these doubts. At a charge of +3, but for the move of the valence-band top to HSE06's, holes are bound hardly more deeply than in the perfect crystal, if at all, and may lie on the host. So that charge isn't counted. Whether a charge more positive than +1 is stable isn't known, since that turns on an energy that this method can't give. The hybrid started only from its structures, so a level beside a charge of +3 isn't settled here either.", "At each structure's end our DFT code searched for a lower electronic state, with the net spin free. The atoms were held in that search, so it can miss a state that is lower only once they have moved. For the states that count it found none more than 0.03 eV lower.", "With r²SCAN, VASP also relaxed the states that are stable or nearly so in a larger supercell, of 168 atoms whose images lie 12.8 Å apart, and corrected them likewise. That changed their energies by +0.68 eV at +5, +0.37 eV at +4, +0.10 eV at +3, +0.03 eV at +2, 0.00 eV at +1, −0.02 eV at 0 and +0.14 eV at −1. HSE06 wasn't run in that cell, and its energies at those charges are given the same changes. A still larger cell might move a level by up to as much again, either way. Any other charge takes the change of the nearest one that was repeated.", "As the Fermi level rises through the gap, the defect's charge seems to go from +5 to +3, then +1, then −1. (+5/+3) isn't settled, and came out 1.15 eV above the valence-band top and 3.60 eV below the conduction-band bottom. It takes more than one electron at once (negative U), and there the charge +4 lies 0.73 eV higher. (+3/+1) isn't settled, and came out 1.35 eV above the valence-band top and 3.40 eV below the conduction-band bottom. It takes more than one electron at once (negative U), and there the charge +2 lies 0.48 eV higher. (+1/−1) lies 2.75 eV above the valence-band top and 2.00 eV below the conduction-band bottom. It takes more than one electron at once (negative U), and there the charge 0 lies 0.63 eV higher.", "Counting from the valence-band top, the study from r²SCAN's energies, in HSE06's gap of 4.74 eV on r²SCAN's structure, has (+5/+3) at 1.02 eV; (+3/+1) at 1.25 eV; (+1/−1) at 2.72 eV. Not all of that study's levels are settled.", "At a charge of −1, it has 9 O at 2.44 to 2.95 Å and 3 Ta at 2.47 to 2.90 Å, and one O atom has moved 1.2 Å away from it. At a charge of +1, it has 2 O at 1.77 to 1.91 Å. At a charge of +3, it has 2 O at 1.57 to 1.60 Å. At a charge of +5, it has 3 O at 1.50 to 1.54 Å.", "The defect's own relaxation in HSE06 gained 0.11 eV at +5, 0.12 eV at +4, 0.17 eV at +3, 0.10 eV at +2, 0.04 eV at +1, 0.03 eV at 0 and 0.03 eV at −1.", "At a charge of +5 the correction for the cell's size is 1.0 eV. It takes the charge as a point, and hasn't been tested here at so high a charge, so what rests on that state is less sure than usual. The search stops at a charge of +5, though the defect may have more electrons to lose. So a level may be missing where the Fermi level is low.", "In such a compound of Ta, HSE06's gap may be too wide as well as too narrow, and the levels' depths err with it."], "on DD-RSH-CAM": ["Our DFT code then relaxed the perfect cell and seven of the defect's structures in DD-RSH-CAM, on the same lattice. The perfect cell's atoms moved by up to 0.07 Å, which gained 0.39 eV, and the defect's structures were given the same moves beforehand. The valence-band top and the gap of 5.64 eV are DD-RSH-CAM's by our DFT code for the crystal's own cell, whose atoms were relaxed likewise, but on a k-mesh and with its symmetry kept. That widened the gap by 0.02 eV. DD-RSH-CAM's share of exact exchange falls from 100% at short range to 19% at long range, which is the inverse of the crystal's electronic permittivity, and is half way between at 0.3 Å. Where a band edge is made of d levels whose shell isn't full, DD-RSH-CAM's gap can be far too wide: by 1 to 3 eV in the monoxides from MnO to NiO (Liu et al., 2020, J. Phys.: Condens. Matter 32, 015502). In our tests it is 0.7 eV too wide in TiO₂, whose shell is empty, and in LiCoO₂, whose cobalt has no moment, it is 6.5 eV where HSE06 gives 4.2.", "The study in r²SCAN has these doubts. At a charge of +3, but for the move of the valence-band top to HSE06's, holes are bound hardly more deeply than in the perfect crystal, if at all, and may lie on the host. So that charge isn't counted. Whether a charge more positive than +1 is stable isn't known, since that turns on an energy that this method can't give. The hybrid started only from its structures, so a level beside a charge of +3 isn't settled here either.", "At each structure's end our DFT code searched for a lower electronic state, with the net spin free. The atoms were held in that search, so it can miss a state that is lower only once they have moved. For the states that count it found none more than 0.03 eV lower.", "With r²SCAN, VASP also relaxed the states that are stable or nearly so in a larger supercell, of 168 atoms whose images lie 12.8 Å apart, and corrected them likewise. That changed their energies by +0.68 eV at +5, +0.37 eV at +4, +0.10 eV at +3, +0.03 eV at +2, 0.00 eV at +1, −0.02 eV at 0 and +0.14 eV at −1. DD-RSH-CAM wasn't run in that cell, and its energies at those charges are given the same changes. A still larger cell might move a level by up to as much again, either way. Any other charge takes the change of the nearest one that was repeated.", "As the Fermi level rises through the gap, the defect's charge seems to go from +5 to +3, then +1, then −1. (+5/+3) isn't settled, and came out 1.85 eV above the valence-band top and 3.79 eV below the conduction-band bottom. It takes more than one electron at once (negative U), and there the charge +4 lies 0.76 eV higher. (+3/+1) isn't settled, and came out 1.97 eV above the valence-band top and 3.67 eV below the conduction-band bottom. It takes more than one electron at once (negative U), and there the charge +2 lies 0.55 eV higher. (+1/−1) lies 3.38 eV above the valence-band top and 2.27 eV below the conduction-band bottom. It takes more than one electron at once (negative U), and there the charge 0 lies 0.56 eV higher.", "Counting from the valence-band top, the study from r²SCAN's energies, in HSE06's gap of 4.7 eV, has (+5/+3) at 1.02 eV; (+3/+1) at 1.25 eV; (+1/−1) at 2.72 eV. That puts (+5/+3) 3.72 eV, (+3/+1) 3.49 eV and (+1/−1) 2.02 eV below HSE06's conduction-band bottom. Not all of that study's levels are settled.", "At a charge of −1, it has 9 O at 2.45 to 2.93 Å and 3 Ta at 2.48 to 2.89 Å, and one O atom has moved 1.2 Å away from it. At a charge of +1, it has 1 O at 1.68 Å. At a charge of +3, it has 2 O at 1.56 to 1.59 Å.", "The defect's own relaxation in DD-RSH-CAM gained 0.36 eV at +5, 0.32 eV at +4, 0.42 eV at +3, 0.25 eV at +2, 0.17 eV at +1, 0.08 eV at 0 and 0.07 eV at −1.", "At a charge of +5 the correction for the cell's size is 1.0 eV. It takes the charge as a point, and hasn't been tested here at so high a charge, so what rests on that state is less sure than usual. The search stops at a charge of +5, though the defect may have more electrons to lose. So a level may be missing where the Fermi level is low."]}, "run_times": ["HSE06 single point, with a search for lower states, in our DFT code (70 atoms): 444 s on 8 vCPUs (AMD EPYC).", "HSE06 relaxation, with a search for lower states, in our DFT code (70 atoms): 16 s on one H200.", "HSE06 band edges of the host in our DFT code (14 atoms): 24 s on 16 vCPUs (AMD EPYC).", "HSE06 relaxation of the host's own cell in our DFT code (14 atoms): 191 s on 8 vCPUs (Intel Xeon).", "HSE06 band edges of the host in our DFT code (14 atoms): 157 s on 8 vCPUs (Intel Xeon).", "HSE06 relaxation, with a search for lower states, in our DFT code, 7 runs (71 atoms): 868 to 1,376 s each on 8 vCPUs (AMD EPYC, Intel Xeon).", "DD-RSH-CAM single point, with a search for lower states, in our DFT code (70 atoms): 620 s on 8 vCPUs (AMD EPYC).", "DD-RSH-CAM relaxation, with a search for lower states, in our DFT code, 8 runs (70 to 71 atoms): 625 to 5,559 s each on 8 vCPUs (AMD EPYC, Intel Xeon).", "DD-RSH-CAM band edges of the host in our DFT code (14 atoms): 86 s on 16 vCPUs (AMD EPYC).", "DD-RSH-CAM relaxation of the host's own cell in our DFT code (14 atoms): 487 s on 8 vCPUs (Intel Xeon).", "DD-RSH-CAM band edges of the host in our DFT code (14 atoms): 159 s on 8 vCPUs (AMD EPYC).", "HSE06 single point of a reference in our DFT code (2 atoms): 6 s on 8 vCPUs (AMD EPYC).", "r²SCAN single point, with a search for lower states, in our DFT code, 5 runs (70 to 71 atoms): 41 to 158 s each on 8 vCPUs (AMD EPYC, Intel Xeon).", "r²SCAN single point of a reference in our DFT code (2 atoms): 4 s on 8 vCPUs (AMD EPYC).", "G₀W₀ of the host in our DFT code (14 atoms): 18 s on 16 vCPUs (AMD EPYC).", "G₀W₀ of a doped supercell in our DFT code, 2 runs (71 atoms): 132 to 134 s each on 16 vCPUs (Intel Xeon)."]}